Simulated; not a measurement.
{"material": "CrB₂ on AlGaN₂(0001)", "family": "contacts to nitride semiconductors", "design": {"semiconductor": "AlGaN2", "face": "(0001)", "contact": "CrB2"}, "method": "Our DFT code. The contact is strained by up to 7% to fit the semiconductor's face, in up to eight orientations. For each, the learned potential PET-MAD searches where the two crystals end and how their outer atoms lie. Cells are ranked by its interface energy plus its energy for straining 1 nm of the contact. The lowest four, of those within 0.4 J/m² of the lowest, are relaxed in r²SCAN with PAW at 480 eV. Each alternates semiconductor and contact, with no vacuum and two interfaces, which are searched separately. Unless the face is polar, its barrier is the mean of the two. The electrostatic potential in the semiconductor's middle places the bulk's HSE06 band edges against r²SCAN's Fermi level, and the result is the mean over the cells. A cell's k-mesh is shifted to leave out the zone's centre and its other high-symmetry points, so that r²SCAN's narrow gap holds the Fermi level back less. VASP supplied the edges' small steps from the k-mesh to the true extrema, and the valence edge's rise by spin–orbit coupling.", "check_against_measurements": {"summary": "This method failed its comparison with measurements on such contacts. Against published electron barriers of 13 contacts on GaN and AlN, it was 1.16 eV off (root mean square), though studies of n-type and p-type layers differ by more than that among themselves. Within one study, the difference between two contacts was 1.00 eV off, which is worse than the 0.42 eV of predicting none. AlGaN₂, BN, most compounds and interface energies are unchecked. That comparison came before the search was made to favour stoichiometric faces, and a rerun of most of its cases was still worse than predicting none. The calculated gaps of GaN and AlN are 3.15 and 5.61 eV, against a measured 3.43 (Liu et al., MRS Proceedings) and 6.02 (Physical Review B 82, 075208, 2010). So these values are this method's, and aren't known to be a real contact's.", "properties": {}}, "no_result": "1 of its 1 cells gave no result, as their electrons didn't reach self-consistency, their distances or energies were impossible, or their runs were lost.", "run_times": ["structure search with the learned potential PET-MAD, 7 runs (101 to 270 atoms): 377 to 1,622 s each on 16 vCPUs (AMD EPYC, Intel Xeon)."]}